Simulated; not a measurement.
{"formula": "BaPdZnIn2", "space_group": "P4/nmm", "property": "orbital make-up of the electronic states", "method": {"name": "r²SCAN, with Löwdin's projections of the states", "program": "our DFT code", "known_error": "In our tests on 61 crystals, our DFT code and VASP agreed within 0.05 eV on a centre and 1 point on a share nine times in ten, but another choice of orbitals often changes a share by 10 to 60% of itself, and typically moves a centre by 0.1 eV, or by 0.3 for an early metal's d and 0.7 for a metal's p."}, "notes": ["Our DFT code projects the states on free atoms' orbitals, made orthogonal by Löwdin's method, and our own script averages over energy, so counts and shares are approximate.", "A shell's centre is the mean energy of the middle 80% of its filled states, over all its element's atoms, and its marks are the means around their 10% and 90% points. Its count includes its share of the bonds, so a formally empty shell has one too.", "In our tests against measurement (in arXiv:1505.05245 and arXiv:2007.11150), r²SCAN put the d states of Zn and Cd 1.6 to 3.2 eV too high.", "Energies are from the Fermi level, and states are counted down to −12 eV, or −17 for Ba 5p, Zn 3d, In 5s and In 5p. A shell may have gaps between its marks, so its centre is a mean and needn't be a level. Weight in a distant band can pull a mark far out, and the centre too.", "Densities of states are of both spins, and are converged to about 5%, except beside narrow peaks and in dips. Those at the Fermi level are averaged over about 0.1 eV, so beside a steep edge they take in its tail.", "The rest of the states lies in shells that aren't named, such as most elements' outer s, or in no orbital, as between the atoms. Most metals' empty p shells aren't projected on, so their neighbours' counts and shares take in part of that weight.", "The empty d shell of Ba is projected on for the shares, and not for the counts.", "The d shell of Ba is wide enough to take in part of the neighbours' states, so its weight at the Fermi level can be too high.", "These states are calculated without spin–orbit coupling, which would split Ba 5p and In 5p."], "structure": {"origin_choice": 2, "cell": {"a": 4.755, "c": 11.149}, "sites": [["Ba", "2c", 0.25, 0.25, 0.2458], ["Pd", "2c", 0.25, 0.25, 0.6228], ["Zn", "2a", 0.75, 0.25, 0], ["In", "2b", 0.75, 0.25, 0.5], ["In", "2c", 0.25, 0.25, 0.8678]], "relaxed_in": "r²SCAN", "starting_structure": "a calculated one from the Open Quantum Materials Database"}, "values": {"filled_shells": {"Ba 5p": {"electrons_per_atom": 6.0, "centre_eV": -13.59, "lower_mark_eV": -13.7, "upper_mark_eV": -13.1}, "Pd 4d": {"electrons_per_atom": 9.4, "centre_eV": -2.96, "lower_mark_eV": -3.9, "upper_mark_eV": -2.1}, "Zn 3d": {"electrons_per_atom": 10.0, "centre_eV": -7.3, "lower_mark_eV": -7.6, "upper_mark_eV": -7.2}, "In 5s": {"electrons_per_atom": 1.4, "centre_eV": -5.4, "lower_mark_eV": -7.6, "upper_mark_eV": -1.5}, "In 5p": {"electrons_per_atom": 2.5, "centre_eV": -2.17, "lower_mark_eV": -6.2, "upper_mark_eV": -0.2}}, "states_at_the_fermi_level_per_eV_per_atom": 0.64, "mean_states_per_eV_per_atom_in_ranges_from_the_fermi_level": {"−1.5 to 0 eV": 0.5, "−0.3 to 0 eV": 0.59, "0 to 0.3 eV": 0.57, "0 to 1.5 eV": 0.44}, "shares_at_the_fermi_level_percent": {"In 5p": 55, "Ba 5d": 24, "Pd 4d": 8, "In 5s": 3, "the rest": 9}, "states_at_the_fermi_level_per_eV_per_atom_of_its_element": {"Ba 5d": 0.77, "Pd 4d": 0.26, "Zn 3d": 0.011, "In 5s": 0.054, "In 5p": 0.88}}, "ground_state": {"method": "r²SCAN", "program": "our DFT code", "energy_above_hull_meV_per_atom": 102, "magnetic_order": "none"}, "notes_on_the_results": {"notes": ["Within 1.5 eV of the Fermi level the density of states, per eV and atom and averaged over about 0.1 eV, is highest (0.64) at the Fermi level. Within 1.5 eV of the Fermi level it is lowest (0.30) at the upper end of that range."]}, "run_times": {"this_property": ["Our DFT code, r²SCAN single point with density of states, 2 runs (10 atoms, 256 k-points, 1,176-point k-mesh for the density of states): 21 s each on 16 vCPUs (AMD EPYC).", "Of these, the runs added for the analysis of the shells (methods run: r²SCAN) used 5.6 vCPU-minutes.", "Of these, the runs added for the analysis of the Fermi level (methods run: r²SCAN) used 5.6 vCPU-minutes.", "A calculation may also rest on runs that weren't added for it."]}}